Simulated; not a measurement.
{"formula": "Cu2InGaTe4", "space_group": "I-4", "property": "spin–orbit splittings at the band edges", "method": {"name": "r²SCAN with spin–orbit coupling", "program": "dft", "known_error": "In our tests on 11 semiconductors with no atom heavier than tellurium, r²SCAN's split-off energies were typically 5% under the measured ones (in Carrier and Wei, arXiv:cond-mat/0403409), while its gaps are usually too narrow, and its spin splittings have had only one test against measurement (Sakano et al., arXiv:1205.3005)."}, "notes": ["The bands, and so the gap, were made self-consistent with spin–orbit coupling, with no atom moved.", "The remaining notes are on the crystal's structure and ground state.", "r²SCAN+rVV10 puts Cu's and Ag's filled d levels too high, so such a compound's gap is typically 0.6 to 1.1 eV too narrow, and can close.", "With spin–orbit coupling a gap in r²SCAN+rVV10 is usually too narrow, so it needn't be nearer the real one than the gap without."], "caution": "Some of these results are doubtful; see the notes after them.", "structure": {"cell": {"a": 6.096, "c": 12.202}, "sites": [["Cu", "2a", 0, 0, 0], ["Cu", "2c", 0, 0.5, 0.25], ["In", "2b", 0, 0, 0.5], ["Ga", "2d", 0, 0.5, 0.75], ["Te", "8g", 0.2273, 0.2377, 0.1299]], "relaxed_in": "r²SCAN+rVV10", "starting_structure": "a calculated one from the Materials Project"}, "values": {"r²SCAN_gap_without_the_coupling_eV": 0.66, "r²SCAN_gap_with_the_coupling_eV": 0.47, "valence_top_at": "Γ", "conduction_bottom_at": "Γ", "valence_split_off_energy_eV": 0.54, "valence_spin_splitting_meV": 0, "valence_spin_splitting_coefficient_α_eV_Å": 0.07, "conduction_spin_splitting_meV": 0, "conduction_spin_splitting_coefficient_α_eV_Å": 0.11}, "measured": ["Measured on InGa(CuTe2)2 (alloy, I-42d): band gap 1.27 eV (film, optical absorption)."], "ground_state": {"method": "r²SCAN+rVV10", "program": "dft", "energy_above_hull_meV_per_atom": 4, "magnetic_order": "none"}, "notes_on_the_results": {"notes": ["r²SCAN's gap with the coupling, 0.47 eV, is well under HSE06's with spin–orbit coupling, 0.96, which can make the spin splittings many times too large.", "Without the coupling, the valence edge at Γ has three levels within 19 meV. With it, the second pair of levels there lies 17 meV lower than the first, and the third 547 meV lower. That fits one threefold level which the crystal field has split, with a split-off energy of 538 meV, though the levels' orbitals weren't examined.", "Without the coupling, the conduction edge isn't a threefold level that lies clear of the other bands, so it gets no split-off energy.", "Spins at the valence edge: the band's two branches lie within 1 meV of each other. Near Γ they part by 2αk, with a linear coefficient α of 0.07 eV Å across [0 0 1] and next to nothing along it. The two branches carry next to no spin. What they have is about 2% of a full spin, and its share on one axis, 50%, doesn't count.", "Spins at the conduction edge: the band's two branches lie within 1 meV of each other. Near Γ they part by 2αk, with a linear coefficient α of 0.11 eV Å across [0 0 1] and next to nothing along it. The spins turn the opposite way to k as k goes round the point, in Dresselhaus's pattern. Their component along any one axis makes up at most 50% of their squared length, with each direction of k weighted by its splitting squared. Rashba's pattern makes up 0% of the spins' squared length, with the same weights."]}, "run_times": {"this_property": ["r²SCAN single point, 2 runs (8 atoms): 5 s (4×4×4 k-mesh) and 12 s (200 k-points) on 4 vCPUs (AMD EPYC 9R45).", "r²SCAN single point with band energies, 2 runs (8 atoms, 5×5×5 k-mesh): 9 s (bands at 3 k-points) and 25 s (bands at 97 k-points) on 4 vCPUs (Intel Xeon 6975P-C).", "r²SCAN+SOC single point with band energies (8 atoms, 75 k-points, with a search for the band edges over many further k-points): 29 s on 16 vCPUs (AMD EPYC).", "Together these used 11 vCPU-minutes."]}}